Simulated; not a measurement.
{"material": "amorphous SiO₂/largely crystalline HfO₂ with an oxide layer of 50% Al and 50% Be, at 3.6×10¹⁴ cations/cm²", "family": "thinner and thicker dipole layers between amorphous silica and largely crystalline hafnia", "design": {"dopant": "Be", "codopant": "Al", "share": 50, "cations": 4}, "added_cations_1e14_per_cm2": {"Al": 1.81, "Be": 1.81}, "method": "Learned potentials made this structure. NEP89 quenched the two films, and PET-MAD relaxed them, and then, with every mass set to 25 u, melted the middle of the stack at 5000 K, held it at 3200 K for 4.5 ps, cooled it to 1400 K in 9 ps and then to 100 K, and relaxed it. r²SCAN at 500 eV (PAW, Γ point, dipole correction) then relaxed it for up to 12 steps, towards 0.12 eV/Å. Atoms tagged 0 stayed where the potentials put them, and those tagged 2 moved as one body. The undoped stacks' and crystalline oxides' values were calculated beforehand in the DFT code, with the same PAW files. A threshold shift is the vacuum step of a blank, which is the same stack with a layer of HfO₂, less this stack's. The blank's layer has as many cations as this one. What HSE06 adds to the blank is taken from a blank with eight. No cell was tested for whether bonds still join the silica to the hafnia.", "check_against_measurements": "At this dose the method failed its check. With La, Al and Y, mean shifts from the blank were 0.165 V off, where predicting no shift gives 0.166, though the three came out in the measured order. From the stack with no layer, which wasn't the check's zero, they were 0.05 V off. The measured values were interpolated or scaled from other doses, and the other elements and quantities are unchecked at this one. Measured with Al alone, in other stacks: +40 mV for each 10¹⁴/cm² (Suarez-Segovia et al., IEEE Electron Device Letters), and +0.12 V for 0.56 nm of its oxide (Zheng et al., IEEE Transactions on Electron Devices, 2022). No measured shift was compared for Be.", "limits": "There is no silicon channel, gate metal or fixed charge, and the layer was put at the interface by hand. The potentials have no explicit long-range electrostatics. PET-MAD's energies favour large dipoles more than r²SCAN's do, so it probably exaggerates differences between layers. The slab's free faces can set its gap. The melt's height is fixed by an assumed volume for each oxide, which the added thickness mostly repeats.", "note": "This is one small glass. Its step scatters from glass to glass by 0.6 to 1.2 V, depending on the layer, so only the mean of many is a prediction. A state's shares are as the DFT code divides it among the atoms, and another division would give other shares.", "zero_of_the_shifts": "The blank only adds HfO₂ to HfO₂, which should shift nothing, yet its vacuum step lies 0.21 ± 0.05 V from that of the stack with no layer, for an unknown cause. So the zero of these shifts is unsure by about that much, and those from the blank were mostly more negative than the measured ones.", "threshold_shift_of_all_cells_V": {"mean": 0.135, "standard_error": 0.071, "cells": 126, "mean_from_the_stack_with_no_layer": 0.341}, "r2SCAN": {"vacuum_step_hafnia_less_silica_eV": -1.315, "slab_gap_eV": 4.43, "highest_filled_state_shares": {"Si": 0.0, "O": 0.94, "Hf": 0.05, "Al": 0.0, "Be": 0.0}, "lowest_empty_state_shares": {"Si": 0.0, "O": 0.4, "Hf": 0.58, "Al": 0.01, "Be": 0.01}, "threshold_shift_V": -0.341, "largest_force_left_eV_per_angstrom": 0.088, "dopants": {"Al": {"effective_coordination_number": 3.95, "oxygen_bond_angstrom": 1.757, "share_of_its_oxygens_on_Si": 0.43, "share_of_its_oxygens_on_Hf": 0.57}, "Be": {"effective_coordination_number": 3.76, "oxygen_bond_angstrom": 1.664, "share_of_its_oxygens_on_Si": 0.0, "share_of_its_oxygens_on_Hf": 1.0}}, "Si_O_Si_bridges": 43, "oxygens_on_one_Si": 10, "O_O_bonds": 0}, "structure_from_the_learned_potentials": {"cell_angstrom": [10.5, 10.5, 27.0], "elements": "Si O O Si O O Si O O O O O O O O O O O Si Si O Si O O O O Si Si O O Si O O Si Si O Si O Si Si O O O O Si Si O O O O O O O Si Si O O O Si Si Si O O Si O O O Si O O O Si O O O O Hf O O O O Hf O O O O Hf O O O O O O Hf O Hf O O Hf O O O O Hf Hf Hf Hf Hf O Hf Hf Hf Hf O Hf Hf Hf O Hf O O O O Hf O Hf O O O O O O O O O O Hf O O Hf O Hf O O O Al Al O Be O O O Be", "tags": "001001101000110110010000100110111011001001111000011011011100100101110101111211211112112222121222212212221121211121221122111221112212122211222112111111111", "positions_angstrom": [[9.808, 4.388, 5.975], [6.827, 3.411, 7.768], [9.479, 6.595, 12.026], [0.954, 9.727, 6.422], [6.502, 7.398, 5.426], [4.9, 6.57, 9.853], [2.992, 4.493, 9.125], [2.878, 5.903, 8.33], [8.687, 7.503, 9.74], [0.759, 0.532, 5.436], [5.803, 4.938, 5.978], [9.678, 7.114, 7.43], [5.164, 5.419, 12.431], [3.06, 8.013, 14.994], [9.866, 4.404, 7.589], [3.04, 8.317, 9.202], [7.243, 1.08, 11.519], [4.779, 7.23, 7.263], [6.358, 0.833, 6.41], [8.712, 0.482, 11.184], [8.28, 4.0, 5.58], [10.03, 7.358, 5.867], [0.396, 3.266, 5.482], [7.738, 0.859, 7.309], [6.551, 3.752, 10.368], [0.888, 8.255, 5.741], [6.811, 3.658, 6.172], [9.996, 6.894, 10.525], [9.655, 1.553, 11.98], [4.859, 0.7, 7.126], [0.062, 4.223, 9.002], [2.481, 9.74, 11.251], [5.467, 2.707, 12.436], [3.263, 0.778, 7.56], [5.787, 3.221, 8.983], [3.271, 4.74, 10.714], [3.914, 7.117, 8.606], [10.159, 9.804, 7.444], [6.264, 2.259, 11.081], [6.037, 6.415, 6.621], [4.265, 3.652, 8.587], [0.917, 3.56, 12.033], [5.611, 1.728, 9.674], [1.607, 3.736, 8.868], [4.193, 5.984, 11.236], [0.844, 1.93, 6.287], [7.196, 6.24, 7.78], [6.655, 10.052, 5.429], [10.175, 5.834, 5.3], [1.208, 1.437, 10.489], [0.074, 5.632, 9.76], [2.39, 1.992, 6.85], [0.757, 7.926, 10.628], [2.642, 0.768, 10.741], [7.415, 8.677, 5.823], [8.891, 9.569, 11.895], [9.811, 3.174, 9.962], [3.236, 0.812, 9.205], [9.21, 0.554, 7.956], [8.287, 7.394, 8.198], [0.182, 2.474, 11.146], [6.299, 2.237, 5.565], [8.869, 8.301, 5.179], [2.347, 8.262, 10.693], [10.222, 1.77, 7.486], [7.313, 4.162, 13.679], [9.924, 0.296, 14.891], [5.77, 4.114, 13.252], [7.6, 8.695, 7.466], [8.995, 0.423, 9.569], [2.43, 9.941, 7.09], [1.842, 7.048, 14.558], [2.027, 0.729, 14.926], [3.878, 3.209, 17.167], [6.552, 7.908, 17.548], [6.187, 9.082, 21.81], [7.95, 1.357, 17.568], [3.28, 1.413, 12.113], [2.689, 9.084, 21.812], [2.714, 8.006, 17.883], [7.593, 5.063, 16.145], [9.499, 8.202, 13.156], [8.754, 2.495, 16.053], [4.434, 6.679, 19.807], [8.635, 8.06, 14.882], [3.202, 7.23, 11.629], [4.432, 2.681, 21.384], [9.685, 6.643, 21.769], [0.936, 9.403, 19.998], [2.686, 3.829, 21.821], [9.88, 0.59, 17.972], [6.183, 1.388, 21.754], [4.894, 3.722, 14.601], [2.686, 0.018, 20.278], [0.928, 1.433, 19.799], [6.188, 0.019, 20.282], [4.432, 1.428, 19.798], [1.294, 6.195, 15.943], [9.687, 0.023, 20.284], [9.687, 9.086, 21.816], [9.773, 5.521, 18.181], [4.437, 9.401, 19.993], [7.936, 1.432, 19.802], [4.437, 7.935, 21.388], [0.848, 7.126, 17.754], [9.423, 9.371, 16.155], [0.933, 2.681, 21.389], [5.632, 4.31, 16.554], [6.18, 3.83, 21.811], [2.339, 4.343, 16.649], [8.019, 6.439, 17.689], [0.298, 1.993, 15.308], [7.938, 7.935, 21.389], [6.169, 0.217, 18.247], [6.184, 5.269, 20.288], [2.684, 5.27, 20.294], [4.56, 7.25, 17.719], [0.883, 8.924, 16.56], [0.936, 7.937, 21.394], [9.684, 1.39, 21.759], [7.605, 10.219, 16.487], [6.294, 2.579, 17.359], [4.167, 5.728, 16.419], [9.686, 5.273, 20.295], [7.939, 6.681, 19.806], [4.53, 1.299, 17.572], [9.393, 7.942, 17.669], [6.11, 5.474, 18.193], [7.936, 4.155, 20.001], [7.94, 9.404, 19.996], [4.425, 0.934, 15.588], [2.686, 6.642, 21.765], [2.591, 0.501, 17.977], [2.682, 1.388, 21.749], [0.935, 4.156, 20.006], [6.189, 6.639, 21.759], [2.757, 9.595, 16.206], [2.284, 5.388, 18.244], [4.431, 4.152, 19.996], [7.934, 2.683, 21.388], [9.683, 3.832, 21.821], [3.5, 1.867, 14.063], [1.08, 2.629, 17.077], [0.932, 6.684, 19.811], [0.783, 8.061, 13.862], [1.079, 4.351, 13.517], [8.441, 3.956, 15.016], [2.012, 5.783, 13.582], [6.293, 9.428, 17.164], [4.668, 9.242, 16.911], [10.134, 3.888, 14.472], [2.076, 3.27, 14.612], [0.96, 1.368, 18.159]]}, "structure_after_r2SCAN": {"cell_angstrom": [10.5, 10.5, 27.0], "elements": "Si O O Si O O Si O O O O O O O O O O O Si Si O Si O O O O Si Si O O Si O O Si Si O Si O Si Si O O O O Si Si O O O O O O O Si Si O O O Si Si Si O O Si O O O Si O O O Si O O O O Hf O O O O Hf O O O O Hf O O O O O O Hf O Hf O O Hf O O O O Hf Hf Hf Hf Hf O Hf Hf Hf Hf O Hf Hf Hf O Hf O O O O Hf O Hf O O O O O O O O O O Hf O O Hf O Hf O O O Al Al O Be O O O Be", "tags": "001001101000110110010000100110111011001001111000011011011100100101110101111211211112112222121222212212221121211121221122111221112212122211222112111111111", "positions_angstrom": [[9.808, 4.388, 5.975], [6.827, 3.411, 7.768], [9.391, 6.646, 12.042], [0.954, 9.727, 6.422], [6.502, 7.398, 5.426], [4.934, 6.615, 9.8], [2.99, 4.502, 9.13], [2.878, 5.903, 8.33], [8.676, 7.534, 9.74], [0.759, 0.532, 5.436], [5.803, 4.938, 5.978], [9.678, 7.114, 7.43], [5.198, 5.652, 12.326], [2.674, 8.602, 14.511], [9.866, 4.404, 7.589], [3.018, 8.334, 9.142], [7.262, 1.276, 11.575], [4.779, 7.23, 7.263], [6.358, 0.833, 6.41], [8.623, 0.487, 11.177], [8.28, 4.0, 5.58], [10.03, 7.358, 5.867], [0.396, 3.266, 5.482], [7.738, 0.859, 7.309], [6.522, 3.846, 10.339], [0.888, 8.255, 5.741], [6.811, 3.658, 6.172], [9.975, 6.946, 10.554], [9.711, 1.422, 11.931], [4.859, 0.7, 7.126], [0.032, 4.25, 9.024], [2.442, 9.826, 11.194], [5.385, 2.887, 12.391], [3.263, 0.778, 7.56], [5.788, 3.25, 8.974], [3.273, 4.824, 10.717], [3.914, 7.117, 8.606], [10.159, 9.804, 7.444], [6.236, 2.376, 11.086], [6.037, 6.415, 6.621], [4.265, 3.652, 8.587], [0.84, 3.492, 12.094], [5.628, 1.771, 9.693], [1.585, 3.774, 8.905], [4.184, 6.113, 11.167], [0.844, 1.93, 6.287], [7.196, 6.24, 7.78], [6.655, 10.052, 5.429], [10.175, 5.834, 5.3], [1.185, 1.491, 10.356], [0.025, 5.639, 9.826], [2.39, 1.992, 6.85], [0.742, 7.964, 10.587], [2.616, 0.843, 10.673], [7.415, 8.677, 5.823], [8.524, 9.556, 11.906], [9.766, 3.191, 9.971], [3.27, 0.843, 9.179], [9.21, 0.554, 7.956], [8.287, 7.394, 8.198], [0.149, 2.44, 11.114], [6.299, 2.237, 5.565], [8.869, 8.301, 5.179], [2.319, 8.349, 10.626], [10.222, 1.77, 7.486], [7.324, 4.391, 13.392], [9.701, 0.835, 14.72], [5.767, 4.336, 13.105], [7.6, 8.695, 7.466], [8.934, 0.395, 9.569], [2.43, 9.941, 7.09], [1.481, 7.563, 14.228], [1.814, 1.286, 14.59], [3.675, 3.831, 16.918], [6.375, 8.542, 17.359], [5.976, 9.696, 21.475], [7.711, 1.905, 17.268], [3.26, 1.601, 11.951], [2.478, 9.699, 21.477], [2.569, 8.604, 17.521], [7.377, 5.607, 15.775], [8.944, 8.177, 13.203], [8.602, 3.032, 15.847], [4.222, 7.293, 19.473], [8.365, 8.239, 15.126], [3.24, 7.37, 11.547], [4.221, 3.296, 21.049], [9.474, 7.257, 21.434], [0.724, 10.018, 19.664], [2.474, 4.444, 21.486], [9.658, 1.094, 17.666], [5.972, 2.003, 21.42], [4.852, 4.097, 14.43], [2.475, 0.633, 19.944], [0.717, 2.048, 19.464], [5.976, 0.634, 19.947], [4.22, 2.043, 19.463], [1.088, 6.724, 15.638], [9.476, 0.638, 19.95], [9.476, 9.701, 21.482], [9.559, 6.131, 17.804], [4.225, 10.016, 19.658], [7.725, 2.047, 19.468], [4.226, 8.55, 21.054], [0.689, 7.724, 17.458], [9.257, 9.932, 16.017], [0.722, 3.296, 21.054], [5.458, 4.898, 16.304], [5.969, 4.444, 21.477], [2.107, 4.896, 16.356], [7.878, 7.141, 17.243], [0.128, 2.492, 15.007], [7.727, 8.55, 21.054], [5.885, 0.772, 17.895], [5.973, 5.884, 19.953], [2.473, 5.885, 19.959], [4.409, 7.803, 17.38], [0.715, 9.478, 16.246], [0.725, 8.552, 21.059], [9.472, 2.005, 21.424], [7.392, 10.77, 16.174], [6.089, 3.157, 17.108], [3.99, 6.3, 16.067], [9.474, 5.887, 19.96], [7.728, 7.296, 19.472], [4.289, 1.951, 17.308], [9.29, 8.614, 17.6], [5.954, 6.111, 17.854], [7.725, 4.77, 19.667], [7.729, 10.018, 19.661], [4.167, 1.436, 15.359], [2.475, 7.257, 21.43], [2.379, 1.069, 17.669], [2.47, 2.002, 21.415], [0.724, 4.771, 19.672], [5.978, 7.254, 21.424], [2.611, 10.105, 15.845], [2.107, 6.006, 17.921], [4.22, 4.767, 19.662], [7.723, 3.298, 21.054], [9.472, 4.447, 21.486], [3.339, 2.369, 13.812], [0.893, 3.158, 16.776], [0.72, 7.298, 19.476], [0.235, 8.492, 13.708], [0.903, 4.776, 13.243], [8.319, 4.444, 14.823], [1.592, 6.333, 13.192], [6.071, 9.999, 16.825], [4.524, 9.649, 16.395], [10.0, 4.418, 14.268], [2.033, 3.896, 14.383], [0.792, 1.918, 17.846]]}, "run_times": ["melt and quench of 2 cells with the learned potential PET-MAD, 64 runs (153 atoms): 2,022 to 5,559 s each on 4 vCPUs (AMD EPYC, Intel Xeon).", "r²SCAN relaxation, 128 runs (153 atoms): 87 to 717 s each on 16 vCPUs (AMD EPYC, Intel Xeon).", "HSE06 single point, 4 runs (153 atoms): 352 to 826 s each on 16 vCPUs (AMD EPYC, Intel Xeon)."]}